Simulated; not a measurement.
{"formula": "Tl3CoCl5", "space_group": "I4/mcm", "property": "magnetic ground state among collinear orders", "method": {"name": "r²SCAN+U+rVV10 (U = 2.3 eV on Co)", "program": "dft", "known_error": "On oxides and halides with a U in our tests, it told rightly whether a magnet has a net moment or is an antiferromagnet in 158 of 184, missed measured ordered moments by 0.3 μB on average, and gave an order to 10 of 11 that really have none. Its competing phases and elements may have used one too. Put on one zero, their energies agreed within 0.13 meV per atom in nine of ten, but about one magnetic run in fifty ended in another state."}, "notes": ["The moments are spins alone, and a site's is that within a sphere whose radius is about 0.4 of its atom's shortest bond.", "A label such as Cl2 counts that element's sites, in the structure's order.", "The values with spin–orbit coupling rest on a further run, with no atom moved and the spins started along c. All the others leave it out.", "In our tests on five chlorides and bromides, the gap in r²SCAN with a U was up to 1.5 eV too narrow."], "caution": "Some of these results are doubtful; see the notes after them.", "structure": {"cell": {"a": 8.222, "c": 14.502}, "sites": [["Tl", "4a", 0, 0, 0.25], ["Tl", "8h", 0.1559, 0.6559, 0], ["Co", "4b", 0, 0.5, 0.25], ["Cl", "4c", 0, 0, 0], ["Cl", "16l", 0.1548, 0.6548, 0.3453]], "relaxed_in": "r²SCAN+U+rVV10 (U = 2.3 eV on Co)", "starting_structure": "a measured one from the Crystallography Open Database"}, "values": {"magnetic_order": "antiferromagnetic", "kind_of_order_is_decided_in_this_method": true, "net_moment_μB_per_formula_unit": 0.0, "site_moments_μB": {"Co": [2.57, -2.57], "Cl2": [0.04, -0.04]}, "with_spin_orbit": {"sizes_of_spin_moments_μB": {"Co": 2.57}}, "without_it_on_the_same_k_points": {"sizes_of_spin_moments_μB": {"Co": 2.57}}, "list_of_orders": [{"order": "the ground state's order (spins opposed in all of the Co–Co pairs at 5.81 Å and all at 7.25 Å)", "energy_meV_per_magnetic_atom": -1.4}, {"order": "spins opposed in all of the Co–Co pairs at 5.81 Å and none at 7.25 Å", "energy_meV_per_magnetic_atom": -0.9}, {"order": "spins opposed in half of the Co–Co pairs at 5.81 Å and all at 7.25 Å", "energy_meV_per_magnetic_atom": -0.7}, {"order": "spins opposed in half of the Co–Co pairs at 5.81 Å and half at 7.25 Å", "energy_meV_per_magnetic_atom": -0.6}, {"order": "parallel spins", "energy_meV_per_magnetic_atom": 0}]}, "ground_state": {"method": "r²SCAN+U+rVV10", "program": "dft", "energy_above_hull_meV_per_atom": 3}, "notes_on_the_results": {"notes": ["By their coarse meshes of k-points, the list's energies can be several meV off.", "Spins are opposed in all of the Co–Co pairs at 5.81 Å and in all at 7.25 Å. The spins form alternating (101) layers, 3.6 Å apart.", "This is the lowest state found from eight collinear starts. The list's distances and energies, per Co, are from rougher runs with fewer k-points, on the structure relaxed from parallel spins. With the full k-points, and relaxed only where that promised a gain, this state lies 1.4 meV per Co below parallel spins. Relaxing this order promised next to no gain, so its structure is the one to which the parallel start relaxed. The list leaves out further states, from −0.4 up.", "The electrons with a U may settle in several states, and this is the lowest that a search found in this cell."]}}